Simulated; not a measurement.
{"formula": "La2Ti2O7", "space_group": "Cmc2_1", "property": "electric field gradients and quadrupole couplings", "method": {"name": "r²SCAN", "program": "dft", "known_error": "In our tests on 74 crystals, 83 quadrupole couplings of various elements lay typically 10% from the measured ones, and within 25% four times in five, though small ones can be far off."}, "notes": ["The gradients are for atoms at rest. Vzz is the tensor's principal value of largest size. A coupling is the size of eQVzz/h, for the isotope's tabulated quadrupole moment Q (Stone, IAEA, INDC(NDS)-0833, 2021). A site's number counts its element's sites in the structure's order.", "The remaining notes are on the crystal's structure and ground state.", "A real form can lie above another if it is made at high pressure or temperature. DFT can also misrank two forms, as r²SCAN puts rutile above anatase, and hcp Co above bcc.", "In a wide-gap oxide of Ti, V, Nb, Ta, Mo or W, the gap in r²SCAN is typically 0 to 15% below the measured edge of absorption, by our tests."], "caution": "Some of these results are doubtful; see the notes after them.", "structure": {"cell": {"a": 3.907, "b": 25.595, "c": 5.585}, "sites": [["La", "4a", 0, 0.0524, 0], ["La", "4a", 0, 0.2021, 0.4172], ["Ti", "4a", 0, 0.337, 0.4585], ["Ti", "4a", 0, 0.4391, 0.9979], ["O", "4a", 0, 0.0497, 0.5286], ["O", "4a", 0, 0.1535, 1.0008], ["O", "4a", 0, 0.2805, 0.6737], ["O", "4a", 0, 0.2977, 0.1939], ["O", "4a", 0, 0.3829, 0.8103], ["O", "4a", 0, 0.4078, 0.3178], ["O", "4a", 0, 0.4889, 0.7387]], "relaxed_in": "r²SCAN", "starting_structure": "a measured one from the Crystallography Open Database"}, "values": {"sites": {"La1": {"Vzz_1e21_V_per_m2": 18.4, "asymmetry": 0.05, "Vzz_axis": "at 83° to its shortest bond (to O)", "isotope": "139La", "quadrupole_coupling_size_MHz": 91.9, "highest_NQR_line_MHz": 19.7}, "La2": {"Vzz_1e21_V_per_m2": 23.3, "asymmetry": 0.29, "Vzz_axis": "at 69° to its shortest bond (to O)", "isotope": "139La", "quadrupole_coupling_size_MHz": 116, "highest_NQR_line_MHz": 24.6}, "Ti1": {"Vzz_1e21_V_per_m2": -3.51, "asymmetry": 0.2, "isotope": "49Ti", "quadrupole_coupling_size_MHz": 20.9, "highest_NQR_line_MHz": 4.47}, "Ti2": {"Vzz_1e21_V_per_m2": -2.51, "asymmetry": 0.1, "isotope": "49Ti", "quadrupole_coupling_size_MHz": 15.0, "highest_NQR_line_MHz": 3.21}, "O1": {"Vzz_1e21_V_per_m2": 1.93, "asymmetry": 0.99, "isotope": "17O", "quadrupole_coupling_size_MHz": 1.19, "highest_NQR_line_MHz": 0.316}, "O2": {"Vzz_1e21_V_per_m2": 2.28, "asymmetry": 0.43, "isotope": "17O", "quadrupole_coupling_size_MHz": 1.41, "highest_NQR_line_MHz": 0.409}, "O3": {"Vzz_1e21_V_per_m2": -0.43, "asymmetry": 0.82, "isotope": "17O", "quadrupole_coupling_size_MHz": 0.268, "highest_NQR_line_MHz": 0.073}, "O4": {"Vzz_1e21_V_per_m2": 0.39, "asymmetry": 0.26, "isotope": "17O", "quadrupole_coupling_size_MHz": 0.244, "highest_NQR_line_MHz": 0.072}, "O5": {"Vzz_1e21_V_per_m2": 0.7, "asymmetry": 0.76, "isotope": "17O", "quadrupole_coupling_size_MHz": 0.433, "highest_NQR_line_MHz": 0.119}, "O6": {"Vzz_1e21_V_per_m2": 1.92, "asymmetry": 0.41, "isotope": "17O", "quadrupole_coupling_size_MHz": 1.19, "highest_NQR_line_MHz": 0.346}, "O7": {"Vzz_1e21_V_per_m2": 1.28, "asymmetry": 0.45, "isotope": "17O", "quadrupole_coupling_size_MHz": 0.791, "highest_NQR_line_MHz": 0.229}}}, "ground_state": {"method": "r²SCAN", "program": "dft", "energy_above_hull_meV_per_atom": 6, "magnetic_order": "none"}, "notes_on_the_results": {"notes": ["Where the asymmetry is near 1, Vzz's sign and axis say little.", "The remaining notes are on the crystal's structure and ground state.", "The crystal lies 6 meV per atom above another structure of this formula, a measured one (COD 1001022) in space group P2_1."]}, "run_times": {"this_property": ["r²SCAN single point with electric field gradients (22 atoms, 160 k-points): 10 s on 16 vCPUs (AMD EPYC)."]}}